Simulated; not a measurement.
{"formula": "Ge0.75Sn0.25S", "space_group": "Pnma", "property": "random alloy", "of": {"alloy": "Ge1-xSnxS", "x": 0.25}, "method": {"name": "r²SCAN+rVV10 on a special quasirandom cell of 112 atoms, at 0 K and without the entropy of mixing; the gap is HSE06's without spin–orbit coupling, self-consistent on one k-point, plus what a dense mesh adds in the end members, and with degenerate band edges averaged", "program": "The DFT code, and icet 4.0 for the arrangement", "known_error": "In our tests on 150 semiconductors to which it gave 1 to 4 eV, HSE06 missed the measured gap by 0.3 eV on average, and was up to about 1 eV too narrow in ionic ones; in 15 alloys, mostly of tetrahedral semiconductors, its bowing was 0.2 eV off on average."}, "notes": ["A point with no name holds a band edge of an end member, and in the alloy may lie on a valley's slope.", "The distances are means over each shared site's 3 nearest atoms.", "Coordinates of k are in the reciprocal axes of the conventional cell."], "values": {"band_gap_eV": 1.66, "band_gap_with_spin_orbit_eV": 1.65, "gap_type": "indirect", "valence_top_at": "near k = (0, 0, 0.46)", "conduction_bottom_at": "near k = (0, 0.32, 0)", "least_direct_gap_eV": 1.79, "gaps_to_the_conduction_edge_at_other_points_eV": {"Γ": 1.73, "near k = (0, 0.48, 0.09)": 1.81, "near k = (0, 0.38, 0.22)": 1.81}, "bowing_at_this_x_eV": 0.35, "end_members_gaps_in_this_structure_eV": {"GeS": 1.7, "SnS": 1.18}, "mixing_energy_meV_per_atom": 5.0, "interaction_parameter_eV_per_shared_site": 0.053, "formation_energy_eV_per_atom": -0.335, "density_g_per_cm3": 4.38, "volume_Å3_per_atom": 22.04, "volume_above_vegards_law_percent": 0.5, "mean_nearest_neighbour_distances_Å": {"Ge–S": 2.43, "Sn–S": 2.64}}, "measured": ["Measured on Ge0.75Sn0.25S (Pnma): band gap 1.4 eV (nanostructure, diffuse reflectance).", "Measured on Ge0.75Sn0.25S (Pnma): smallest direct gap 1.43 eV (nanostructure, diffuse reflectance)."], "structure": {"cell": {"a": 10.764, "b": 3.69, "c": 4.44}, "sites": [[{"Ge": 0.75, "Sn": 0.25}, "4c", 0.1233, 0.25, 0.1336], ["S", "4c", 0.3479, 0.25, 0.9997]], "relaxed_in": "r²SCAN+rVV10", "starting_structure": "one between the relaxed GeS and SnS, both begun in the structure of GeS, which is a measured one from the Crystallography Open Database"}, "ground_state": {"method": "r²SCAN+rVV10", "program": "dft", "energy_above_hull_meV_per_atom": 23}, "notes_on_the_results": {"notes": ["The bowing is of the gap from near k = (0, 0, 0.46) to near k = (0, 0.32, 0), which is 1.91 eV in GeS and 1.18 in SnS.", "Among measured and predicted phases the hull is of SnGeS3 (P2_1/c), GeS2 (I-42d) and Ge, and lies 18 meV per atom below the end members in this structure, from which the mixing energy is taken.", "The structure is the supercell's average, in GeS's symmetry, and the atoms lie up to 0.23 Å from its sites. A learned potential took the relaxation's first steps, and DFT finished it.", "The formation energy is relative to diamond Ge, grey Sn and orthorhombic S₈.", "Another structure of this formula, one from OQMD in space group Pm, lies 4 meV per atom above the crystal, which counts as a tie, and has nearly the same volume."]}, "run_times": {"this_property": ["r²SCAN+rVV10 single point, 4 runs (8 atoms): from 9 s (60 k-points, spin-polarised) to 15 s (50 k-points, spin-polarised) on 4 vCPUs, summing to 45 s.", "r²SCAN+rVV10 relaxation, 3 runs (8 atoms): from 16 s (60 k-points, 9 steps) to 24 s (240 k-points, 7 steps) on 4 vCPUs, summing to 57 s.", "r²SCAN+rVV10 relaxation, 2 runs: 13 s (8 atoms, 210 k-points, 9 steps) and 3.5 min (112 atoms, 2×2×2 k-mesh, 8 steps) on 16 vCPUs (AMD EPYC).", "r²SCAN+rVV10 single point with band energies, 8 runs (8 atoms): from 5 s (60 k-points, bands at 14 k-points) to 14 s (50 k-points, bands at 91 k-points) on 4 vCPUs, summing to 68 s.", "r²SCAN+rVV10 single point with band energies (112 atoms, 1 k-point, bands at 8 k-points): 88 s on 16 vCPUs (AMD EPYC).", "The learned potential PET-MAD, first guess at the structure, which DFT may not use (8 atoms): 10 s on 4 vCPUs (Intel Xeon).", "The learned potential PET-MAD, relaxations of the shaken end members, with the choice of their supercell (112 atoms): 66 s on 4 vCPUs (AMD EPYC).", "HSE06 single point with band energies, 4 runs (8 atoms, bands at 6 k-points): from 26 s (72 k-points) to 32 s (14 k-points) on 16 vCPUs (AMD EPYC), summing to 1.9 min.", "icet and the learned potential PET-MAD, search for a special quasirandom structure, and its relaxation to start DFT from (112 atoms): 91 s on 4 vCPUs (AMD EPYC).", "r²SCAN+rVV10+SOC single point with band energies, 2 runs (8 atoms, 14 k-points, bands at 6 k-points): 12 to 13 s each on 4 vCPUs (AMD EPYC).", "HSE06 single point with unfolded bands (112 atoms, 1 k-point, bands at 6 k-points): 48 min on 32 vCPUs (AMD EPYC).", "Together these used 28 vCPU-hours.", "Its runs, timed or not, include those on its pure end members."]}}